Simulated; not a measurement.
{"material": "amorphous ZrO₂ on monolayer MoTe₂", "family": "amorphous insulators on monolayer channels", "design": {"channel": "MoTe2", "host": "Zr", "guest": "Zr", "share": 0.4, "nitrogen": 0}, "what": "one periodic stack of amorphous ZrO₂ and monolayer MoTe₂, with two interfaces", "formula": "Mo12Zr45H8O94Te24", "method": "A stack is periodic, with one perfect trigonal prismatic sheet of 12 formula units between the two faces of a film of the insulator. The film was melted and quenched alone by the learned potential PET-MAD, with every mass set to 25 u, and four hydrogens on each face, which extra anions balance (two H₂O in an oxide). Restraints kept it within 21 Å, the anions apart, and each hydrogen on an anion near its face. That potential, with D3's dispersion, laid the sheet on the film and set the stack's height. Then r²SCAN+rVV10 relaxed its atoms for up to about eight steps at Γ, and r²SCAN at one other k-point lined up the sheet and the film's middle by the potentials at their atoms. The insulator's edges are medians over 6 cells of the glass alone, which PET-MAD quenched and r²SCAN relaxed. They are from PBE0 with 1/ε∞ of exact exchange, in one snapshot of PET-MAD's zero-point and 300 K vibrations. The sheet is cut from the 2H crystal, as r²SCAN+rVV10 relaxes that. Its edges are the free sheet's in HSE06, each moved as spin–orbit coupling moves r²SCAN's. The code is our DFT code, but for the crystal, the spin–orbit shifts and the glass's ε∞, which are VASP's.", "check_against_measurements": {"summary": "This method failed its check, against 20 barriers for holes by photoemission on MoS₂ and WS₂ of one or more layers. A change of insulator was 1.31 eV off (root mean square), where 0.5 was allowed and predicting no change gives 1.28. The values were 1.0 eV off, and the worst, one each of TiO₂ and ZnO, 2.5 eV. Three changes of channel on silica were 0.95 eV off, against 0.57. Six conduction edges by internal photoemission were from 0.4 eV too low to 1.4 eV too high. These figures are from before hydrogen was tethered to the anions in the melt. The channel's gap, which the barrier for electrons subtracts, is unchecked, as are the density, the permittivity and the bonds.", "properties": {}}, "caveats": ["The barriers rest on the dipoles of the film's faces, which the potential and the assumed amount of hydrogen set, and the standard errors leave that out. The potential feels no long-range field, and nothing keeps a film unpolarised. So a stack's barriers are for the film's middle, between faces whose own can differ by 2 eV. An insulator that is grown on a sheet may meet it quite differently, and its screening of the sheet's gap isn't included.", "A stack has a gap if r²SCAN gives it over 0.3 eV at its one k-point. The others are averaged in, and the mean is unsound if they are the majority.", "By our own rule, a cell is partly crystallised if its cations' strongest Bragg peak is over half a perfect crystal's. Glassy ones have 0.15 to 0.4 of it, and some lie between.", "The hybrid's gaps of these glasses can miss those of real films by about 2 eV either way. Silica's is 9.9 eV against a measured 8.9 (Afanas'ev and Stesmans, 2000).", "The quick quench leaves defects in some films, such as molecules of water, or silicon with under four anions."], "this_stack": {"electron_barrier_ev": 1.164, "hole_barrier_ev": 2.911, "r2scan_gap_at_one_k_point_ev": 1.51}, "mean_of_all_stacks": {"electron_barrier_ev": 1.382, "hole_barrier_ev": 2.693, "percent_with_a_gap": 100.0}, "partly_crystallised": false, "strongest_bragg_peak_of_the_cations": 0.239, "closest_pair_across_without_hydrogen": {"atoms": "Te–O", "angstrom": 3.04}, "hydrogens_on_no_anion": 0, "oxygens_with_two_or_more_hydrogens": 1, "quench_ps": 15.0, "structure_from_learned_potential": {"lattice_angstrom": [[12.271, 0.0, 0.0], [-6.135, 10.627, 0.0], [0.0, 0.0, 23.24]], "sites_fractional": [["Mo", 0.168, 0.6901, 0.0703], ["Te", 0.8348, 0.3581, 0.9928], ["Te", 0.8348, 0.3564, 0.1467], ["Mo", 0.3339, 0.0234, 0.069], ["Te", 0.0017, 0.6899, 0.9927], ["Te", 0.0023, 0.6921, 0.1478], ["Mo", 0.1686, 0.1911, 0.0694], ["Te", 0.8348, 0.8578, 0.9925], ["Te", 0.8375, 0.8613, 0.1453], ["Mo", 0.3333, 0.5228, 0.0716], ["Te", 0.0022, 0.1918, 0.9915], ["Te", 0.0013, 0.1906, 0.1466], ["Mo", 0.501, 0.8581, 0.0707], ["Te", 0.1688, 0.5237, 0.9932], ["Te", 0.1662, 0.5232, 0.1482], ["Mo", 0.5007, 0.3591, 0.0699], ["Te", 0.1682, 0.0243, 0.9917], ["Te", 0.1689, 0.0246, 0.1467], ["Mo", 0.6675, 0.6931, 0.0705], ["Te", 0.3349, 0.3586, 0.992], ["Te", 0.3342, 0.356, 0.148], ["Mo", 0.835, 0.0263, 0.0687], ["Te", 0.4977, 0.6894, 0.9948], ["Te", 0.501, 0.6918, 0.1486], ["Mo", 0.6676, 0.1907, 0.0693], ["Te", 0.3345, 0.8561, 0.9926], ["Te", 0.3339, 0.8578, 0.1473], ["Mo", 0.8361, 0.5251, 0.0708], ["Te", 0.5012, 0.192, 0.9923], ["Te", 0.4996, 0.191, 0.1451], ["Mo", 0.0031, 0.8581, 0.0693], ["Te", 0.6696, 0.5263, 0.9946], ["Te", 0.6686, 0.5266, 0.1466], ["Mo", 0.0019, 0.3574, 0.0697], ["Te", 0.6662, 0.0231, 0.9919], ["Te", 0.6691, 0.0255, 0.1468], ["Zr", 0.836, 0.2444, 0.6276], ["Zr", 0.7011, 0.6524, 0.5855], ["O", 0.7604, 0.79, 0.2811], ["O", 0.6633, 0.3644, 0.2448], ["Zr", 0.8056, 0.7768, 0.3745], ["Zr", 0.7869, 0.2466, 0.7673], ["Zr", 0.0191, 0.7377, 0.6016], ["O", 0.6584, 0.2434, 0.6025], ["Zr", 0.5199, 0.0101, 0.5892], ["O", 0.3172, 0.3107, 0.6472], ["Zr", 0.7771, 0.9617, 0.6562], ["Zr", 0.1715, 0.8697, 0.7434], ["O", 0.3667, 0.9141, 0.5069], ["O", 0.2117, 0.0685, 0.3548], ["O", 0.4953, 0.0383, 0.2538], ["O", 0.2219, 0.8184, 0.2965], ["O", 0.797, 0.1439, 0.7066], ["O", 0.653, 0.7736, 0.6257], ["Zr", 0.8844, 0.7607, 0.7326], ["O", 0.2924, 0.6653, 0.5411], ["O", 0.8814, 0.9244, 0.711], ["O", 0.0555, 0.6021, 0.6341], ["Zr", 0.6332, 0.7596, 0.7944], ["Zr", 0.2267, 0.7343, 0.479], ["O", 0.1983, 0.6241, 0.7482], ["O", 0.4707, 0.2207, 0.6725], ["O", 0.7989, 0.8968, 0.8222], ["O", 0.4552, 0.7537, 0.7975], ["Zr", 0.378, 0.2315, 0.3851], ["O", 0.1503, 0.4428, 0.3367], ["O", 0.6341, 0.3129, 0.7576], ["O", 0.143, 0.8735, 0.6609], ["O", 0.2748, 0.4969, 0.6097], ["Zr", 0.501, 0.0187, 0.443], ["O", 0.505, 0.3849, 0.5062], ["O", 0.8791, 0.1243, 0.5074], ["O", 0.0405, 0.1945, 0.3099], ["Zr", 0.623, 0.208, 0.2895], ["O", 0.8201, 0.3717, 0.6863], ["O", 0.0358, 0.263, 0.4165], ["Zr", 0.2084, 0.4349, 0.4212], ["Zr", 0.1606, 0.8763, 0.3655], ["Zr", 0.7343, 0.9401, 0.5106], ["Zr", 0.9612, 0.0345, 0.7924], ["O", 0.6029, 0.1182, 0.807], ["O", 0.9648, 0.4375, 0.4005], ["O", 0.3469, 0.4744, 0.4883], ["O", 0.8558, 0.9353, 0.5732], ["O", 0.8581, 0.6976, 0.6513], ["O", 0.9403, 0.1492, 0.6281], ["O", 0.7801, 0.1789, 0.2946], ["Zr", 0.7208, 0.0303, 0.3594], ["O", 0.5264, 0.04, 0.6867], ["O", 0.921, 0.3593, 0.5593], ["O", 0.0397, 0.3892, 0.6598], ["O", 0.359, 0.0378, 0.5912], ["Zr", 0.4658, 0.1197, 0.7446], ["O", 0.2564, 0.4155, 0.7285], ["Zr", 0.338, 0.3709, 0.5576], ["O", 0.5729, 0.8659, 0.3191], ["O", 0.3398, 0.8875, 0.392], ["O", 0.4171, 0.8363, 0.6318], ["O", 0.2259, 0.6253, 0.413], ["O", 0.6249, 0.6687, 0.5115], ["O", 0.2782, 0.179, 0.5495], ["Zr", 0.4615, 0.8495, 0.7185], ["Zr", 0.572, 0.4438, 0.7867], ["O", 0.1101, 0.0976, 0.6354], ["Zr", 0.0627, 0.0991, 0.3862], ["Zr", 0.4898, 0.6646, 0.325], ["O", 0.2447, 0.4355, 0.8419], ["Zr", 0.6192, 0.4519, 0.3073], ["O", 0.7801, 0.4046, 0.4726], ["O", 0.5813, 0.1376, 0.5095], ["O", 0.0929, 0.9133, 0.5543], ["O", 0.4761, 0.2468, 0.3148], ["O", 0.558, 0.0701, 0.3598], ["Zr", 0.4454, 0.6996, 0.5934], ["O", 0.2438, 0.2766, 0.3999], ["O", 0.7798, 0.609, 0.3331], ["Zr", 0.156, 0.6134, 0.3318], ["O", 0.6402, 0.8897, 0.7253], ["Zr", 0.6375, 0.3324, 0.5252], ["Zr", 0.1175, 0.5052, 0.5768], ["Zr", 0.5191, 0.5416, 0.4489], ["Zr", 0.3137, 0.572, 0.7842], ["O", 0.0706, 0.05, 0.473], ["O", 0.3972, 0.2942, 0.7919], ["O", 0.103, 0.1354, 0.8465], ["O", 0.0043, 0.6839, 0.7411], ["Zr", 0.2792, 0.1128, 0.644], ["Zr", 0.951, 0.3061, 0.3395], ["Zr", 0.2679, 0.0212, 0.5138], ["O", 0.1045, 0.4433, 0.4917], ["O", 1.0, 0.892, 0.3818], ["O", 0.039, 0.9037, 0.7789], ["O", 0.4927, 0.5387, 0.5987], ["O", 0.9389, 0.4075, 0.7846], ["Zr", 0.1259, 0.2795, 0.6621], ["O", 0.6855, 0.4684, 0.5896], ["Zr", 0.8543, 0.5218, 0.396], ["O", 0.8592, 0.9888, 0.3599], ["O", 0.551, 0.8655, 0.5436], ["Zr", 0.6516, 0.3635, 0.6644], ["O", 0.7247, 0.6568, 0.7722], ["O", 0.6093, 0.6998, 0.8772], ["O", 0.0423, 0.6773, 0.3687], ["O", 0.1383, 0.2866, 0.565], ["O", 0.6167, 0.4833, 0.8672], ["O", 0.3907, 0.5437, 0.3857], ["O", 0.0852, 0.1871, 0.74], ["Zr", 0.022, 0.5263, 0.7185], ["O", 0.8739, 0.7108, 0.5452], ["O", 0.5307, 0.4221, 0.3902], ["O", 0.7249, 0.3739, 0.3506], ["O", 0.0782, 0.6643, 0.5299], ["O", 0.8205, 0.8678, 0.4589], ["O", 0.152, 0.8642, 0.4556], ["Zr", 0.0304, 0.0964, 0.5568], ["Zr", 0.4282, 0.4969, 0.683], ["O", 0.9876, 0.4706, 0.2845], ["O", 0.6366, 0.9647, 0.4391], ["Zr", 0.2274, 0.2833, 0.8021], ["O", 0.3532, 0.9146, 0.764], ["O", 0.876, 0.1598, 0.8159], ["Zr", 0.9658, 0.8381, 0.4816], ["O", 0.5847, 0.4779, 0.6946], ["O", 0.705, 0.0528, 0.6014], ["O", 0.4264, 0.6644, 0.6867], ["O", 0.278, 0.0656, 0.7301], ["O", 0.3414, 0.6935, 0.2997], ["O", 0.8508, 0.6754, 0.4339], ["O", 0.4821, 0.5549, 0.7727], ["O", 0.6199, 0.6977, 0.3904], ["Zr", 0.9191, 0.3037, 0.4736], ["O", 0.3907, 0.1197, 0.4449], ["Zr", 0.4178, 0.8959, 0.3084], ["O", 0.812, 0.1976, 0.4028], ["O", 0.5449, 0.5645, 0.2786], ["H", 0.9202, 0.4781, 0.2672], ["H", 0.699, 0.71, 0.263], ["H", 0.7625, 0.8595, 0.2607], ["H", 0.1218, 0.2613, 0.2975], ["H", 0.9261, 0.2142, 0.8468], ["H", 0.6826, 0.7615, 0.8978], ["H", 0.6232, 0.5631, 0.8792], ["H", 0.5891, 0.0436, 0.8269]]}, "structure_after_r2scan": {"lattice_angstrom": [[12.271, 0.0, 0.0], [-6.135, 10.627, 0.0], [0.0, 0.0, 23.24]], "sites_fractional": [["Mo", 0.1682, 0.7284, 0.0649], ["Te", 0.8358, 0.3966, 0.9875], ["Te", 0.8381, 0.3961, 0.1419], ["Mo", 0.3339, 0.0615, 0.0647], ["Te", 0.0025, 0.7292, 0.9874], ["Te", 0.0037, 0.7302, 0.1433], ["Mo", 0.1683, 0.2289, 0.0648], ["Te", 0.8348, 0.896, 0.9884], ["Te", 0.8379, 0.9002, 0.1415], ["Mo", 0.3352, 0.5626, 0.0668], ["Te", 0.0034, 0.2302, 0.9863], ["Te", 0.0032, 0.231, 0.1425], ["Mo", 0.5023, 0.8977, 0.0669], ["Te", 0.171, 0.5631, 0.9875], ["Te", 0.1675, 0.5623, 0.1431], ["Mo", 0.5014, 0.395, 0.0664], ["Te", 0.1685, 0.0621, 0.9871], ["Te", 0.1688, 0.0628, 0.1427], ["Mo", 0.6676, 0.7308, 0.0669], ["Te", 0.337, 0.3972, 0.9884], ["Te", 0.334, 0.3942, 0.1437], ["Mo", 0.837, 0.066, 0.0645], ["Te", 0.5, 0.731, 0.9903], ["Te", 0.5012, 0.7303, 0.1448], ["Mo", 0.6681, 0.2301, 0.0652], ["Te", 0.3362, 0.8956, 0.9879], ["Te", 0.3327, 0.8948, 0.1427], ["Mo", 0.8382, 0.564, 0.0658], ["Te", 0.5013, 0.2299, 0.9875], ["Te", 0.4987, 0.226, 0.1422], ["Mo", 0.0033, 0.8959, 0.0651], ["Te", 0.6692, 0.5641, 0.9912], ["Te", 0.6707, 0.5632, 0.1431], ["Mo", 0.0039, 0.3961, 0.0642], ["Te", 0.6677, 0.063, 0.988], ["Te", 0.6716, 0.0657, 0.1428], ["Zr", 0.834, 0.2352, 0.6292], ["Zr", 0.7009, 0.6429, 0.5872], ["O", 0.7596, 0.7828, 0.2809], ["O", 0.6627, 0.3574, 0.2461], ["Zr", 0.8061, 0.7681, 0.3744], ["Zr", 0.7856, 0.2393, 0.7701], ["Zr", 0.0177, 0.7291, 0.6022], ["O", 0.656, 0.2324, 0.6039], ["Zr", 0.5184, 0.0011, 0.5905], ["O", 0.3154, 0.3006, 0.6484], ["Zr", 0.7744, 0.9511, 0.6573], ["Zr", 0.1689, 0.8611, 0.7452], ["O", 0.3661, 0.9053, 0.5085], ["O", 0.2128, 0.062, 0.3579], ["O", 0.4957, 0.0329, 0.2552], ["O", 0.2229, 0.8125, 0.2984], ["O", 0.7963, 0.1387, 0.7087], ["O", 0.653, 0.7637, 0.6273], ["Zr", 0.8815, 0.7519, 0.7338], ["O", 0.2882, 0.656, 0.543], ["O", 0.8802, 0.9161, 0.7116], ["O", 0.0555, 0.5933, 0.6336], ["Zr", 0.6283, 0.7477, 0.7968], ["Zr", 0.2244, 0.7258, 0.48], ["O", 0.1967, 0.6148, 0.7475], ["O", 0.4669, 0.2102, 0.6736], ["O", 0.795, 0.8836, 0.8222], ["O", 0.4519, 0.7447, 0.7977], ["Zr", 0.3796, 0.2255, 0.3873], ["O", 0.1492, 0.4353, 0.3388], ["O", 0.6295, 0.3003, 0.7569], ["O", 0.1414, 0.8653, 0.6622], ["O", 0.275, 0.4872, 0.6108], ["Zr", 0.501, 0.0089, 0.4441], ["O", 0.5008, 0.3758, 0.5078], ["O", 0.8779, 0.1142, 0.5089], ["O", 0.0406, 0.1878, 0.3115], ["Zr", 0.623, 0.201, 0.2907], ["O", 0.8196, 0.3652, 0.6869], ["O", 0.036, 0.2548, 0.4181], ["Zr", 0.2094, 0.4273, 0.4223], ["Zr", 0.1611, 0.8698, 0.3665], ["Zr", 0.7324, 0.9281, 0.5102], ["Zr", 0.9582, 0.0246, 0.7942], ["O", 0.5992, 0.1063, 0.8073], ["O", 0.9627, 0.4279, 0.403], ["O", 0.3472, 0.4687, 0.4903], ["O", 0.8539, 0.926, 0.5741], ["O", 0.856, 0.6868, 0.6527], ["O", 0.9378, 0.1392, 0.6297], ["O", 0.7796, 0.1701, 0.2963], ["Zr", 0.7208, 0.0212, 0.3589], ["O", 0.5233, 0.0297, 0.687], ["O", 0.9194, 0.3485, 0.5605], ["O", 0.0385, 0.3799, 0.6605], ["O", 0.3589, 0.0306, 0.5922], ["Zr", 0.4636, 0.1083, 0.7454], ["O", 0.2544, 0.405, 0.7296], ["Zr", 0.3365, 0.362, 0.5588], ["O", 0.5712, 0.8584, 0.3212], ["O", 0.3395, 0.8785, 0.3938], ["O", 0.4171, 0.8264, 0.6319], ["O", 0.2264, 0.6166, 0.4149], ["O", 0.6224, 0.6621, 0.5136], ["O", 0.2742, 0.1688, 0.5508], ["Zr", 0.4592, 0.8389, 0.7189], ["Zr", 0.5749, 0.4369, 0.7886], ["O", 0.108, 0.0889, 0.6368], ["Zr", 0.0627, 0.092, 0.3875], ["Zr", 0.4901, 0.6575, 0.3251], ["O", 0.2399, 0.426, 0.8419], ["Zr", 0.6184, 0.4436, 0.3079], ["O", 0.7743, 0.3968, 0.4738], ["O", 0.5821, 0.1275, 0.5107], ["O", 0.0911, 0.9052, 0.5553], ["O", 0.4763, 0.2402, 0.3168], ["O", 0.558, 0.0627, 0.3613], ["Zr", 0.4435, 0.6889, 0.5932], ["O", 0.2445, 0.2698, 0.4021], ["O", 0.7803, 0.5996, 0.3345], ["Zr", 0.1566, 0.6065, 0.3331], ["O", 0.6378, 0.8804, 0.7255], ["Zr", 0.6325, 0.3212, 0.5258], ["Zr", 0.1157, 0.4923, 0.5778], ["Zr", 0.5188, 0.5361, 0.4496], ["Zr", 0.3109, 0.5627, 0.7848], ["O", 0.0678, 0.042, 0.4742], ["O", 0.3981, 0.2909, 0.7977], ["O", 0.0992, 0.1258, 0.8479], ["O", 0.0028, 0.6755, 0.7415], ["Zr", 0.2766, 0.1028, 0.6455], ["Zr", 0.9502, 0.2987, 0.3405], ["Zr", 0.2675, 0.0132, 0.5148], ["O", 0.1041, 0.4337, 0.4929], ["O", 0.9998, 0.8841, 0.3828], ["O", 0.0349, 0.8937, 0.7806], ["O", 0.4921, 0.529, 0.6006], ["O", 0.9413, 0.3986, 0.7844], ["Zr", 0.1233, 0.2688, 0.6637], ["O", 0.6818, 0.4574, 0.5908], ["Zr", 0.8529, 0.5124, 0.3972], ["O", 0.86, 0.9813, 0.3613], ["O", 0.5504, 0.8542, 0.5438], ["Zr", 0.6488, 0.3523, 0.6653], ["O", 0.7214, 0.6469, 0.7729], ["O", 0.5934, 0.6721, 0.8754], ["O", 0.0447, 0.6705, 0.3714], ["O", 0.1364, 0.2789, 0.5672], ["O", 0.6744, 0.459, 0.8584], ["O", 0.3916, 0.5369, 0.3869], ["O", 0.0836, 0.1761, 0.7415], ["Zr", 0.0199, 0.5178, 0.7185], ["O", 0.8718, 0.7024, 0.5461], ["O", 0.5315, 0.4153, 0.3924], ["O", 0.7235, 0.364, 0.3523], ["O", 0.0747, 0.6593, 0.5293], ["O", 0.8197, 0.8584, 0.4591], ["O", 0.1528, 0.8593, 0.4566], ["Zr", 0.0281, 0.0872, 0.5582], ["Zr", 0.4264, 0.4867, 0.6844], ["O", 0.9858, 0.4629, 0.2877], ["O", 0.6369, 0.9556, 0.4395], ["Zr", 0.225, 0.2739, 0.8039], ["O", 0.3504, 0.9044, 0.7641], ["O", 0.8728, 0.1495, 0.8179], ["Zr", 0.9648, 0.8295, 0.4821], ["O", 0.5819, 0.4654, 0.6973], ["O", 0.7023, 0.0428, 0.6038], ["O", 0.4243, 0.6544, 0.6875], ["O", 0.2754, 0.0569, 0.7319], ["O", 0.3412, 0.6862, 0.3018], ["O", 0.8503, 0.6668, 0.4349], ["O", 0.4794, 0.5453, 0.773], ["O", 0.621, 0.6915, 0.3911], ["Zr", 0.9193, 0.2923, 0.4746], ["O", 0.3939, 0.1144, 0.4475], ["Zr", 0.4182, 0.89, 0.3093], ["O", 0.813, 0.188, 0.4037], ["O", 0.5431, 0.5542, 0.2806], ["H", 0.9213, 0.4698, 0.2668], ["H", 0.708, 0.7029, 0.2606], ["H", 0.7935, 0.8519, 0.2535], ["H", 0.1208, 0.252, 0.2964], ["H", 0.9216, 0.2007, 0.8502], ["H", 0.6638, 0.7125, 0.9014], ["H", 0.7105, 0.5349, 0.8813], ["H", 0.5861, 0.0359, 0.8307]]}, "definitions": "The barrier for holes is the channel's valence edge less the insulator's, and that for electrons is the insulator's conduction edge less the channel's. By our own rule, the glass's valence edge passes over one filled level for every 20 anions, which in oxides usually puts it 0.2 to 0.7 eV under the highest, and with nitrogen can put it further. Its conduction edge passes over up to as many empty levels that are spread over fewer than ten atoms.", "run_times": ["r²SCAN and HSE06 on the channel in our DFT code, 2 runs (3 to 12 atoms): 17 to 235 s each on 16 vCPUs (AMD EPYC, Intel Xeon).", "melt, quench and vibrations of the glass with PET-MAD, 6 runs (99 atoms): 888 to 1,535 s each on 4 vCPUs (AMD EPYC, Intel Xeon).", "r²SCAN relaxation of the glass in our DFT code, 6 runs (99 atoms): 70 to 394 s each on 16 vCPUs (AMD EPYC, Intel Xeon).", "levels of the glass in our DFT code, once with HSE06 and twice with dielectric-dependent PBE0, 6 runs (99 atoms): 195 to 486 s each on 16 vCPUs (AMD EPYC, Intel Xeon).", "melt and quench of the film with PET-MAD, 16 runs (147 atoms): 2,416 to 3,222 s each on 4 vCPUs (AMD EPYC).", "relaxation of the sheet on the film with PET-MAD and D3, 16 runs (183 atoms): 358 to 767 s each on 4 vCPUs (AMD EPYC).", "r²SCAN+rVV10 relaxation of the stack in our DFT code, 16 runs (183 atoms): 97 to 179 s each on 16 vCPUs (AMD EPYC)."]}